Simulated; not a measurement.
{"formula": "Zr2Mo3Ge4", "space_group": "P2_1/c", "property": "Bader charges", "method": {"name": "r²SCAN, with Bader's analysis of the density", "program": "our DFT code", "known_error": "In our tests on over 100 crystals, our DFT code's and VASP's mean charges of an element differed by 0.01 e in the median, and by about 0.3 e at most, in perchlorates, where our DFT code's match a calculation with all the electrons."}, "notes": ["Sites are numbered by element in the order of the structure's list, and are given only where an element's atoms differ by 0.05 e or more.", "A Bader charge is not an oxidation state: in a salt it's usually smaller, and in an alloy it also counts how the atoms share the space.", "Our own script averages the atoms' charges, and gives any maximum of the density on a bond between two like atoms of a non-metal or metalloid to those atoms.", "Electrons between the atoms, as in an electride, count as an atom's unless the density has a maximum there."], "values": {"mean_charges_e": {"Zr": 1.48, "Mo": 0.26, "Ge": -0.93}, "charges_of_unlike_sites_e": {"Ge1": -0.86, "Ge2": -1.0}, "mean_basin_volumes_Å3": {"Zr": 14.6, "Mo": 16.2, "Ge": 17.9}}, "structure": {"cell": {"a": 6.841, "b": 6.874, "c": 6.756, "beta": 109.79}, "sites": [["Zr", "4e", 0.308, 0.1691, 0.4437], ["Mo", "2a", 0, 0, 0], ["Mo", "4e", 0.2565, 0.6569, 0.2507], ["Ge", "4e", 0.0022, 0.6375, 0.8654], ["Ge", "4e", 0.4124, 0.5447, 0.6471]], "relaxed_in": "r²SCAN", "starting_structure": "a calculated one from the Alexandria database"}, "ground_state": {"method": "r²SCAN", "program": "our DFT code", "energy_above_hull_meV_per_atom": 0, "magnetic_order": "none"}, "run_times": {"this_property": ["Our DFT code, r²SCAN single point with Bader charges (18 atoms, 336 k-points): 30 s on 16 vCPUs (AMD EPYC)."]}}